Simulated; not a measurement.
{"formula": "Ba2NiO4", "space_group": "I4/mmm", "property": "surface energy and work function", "of": {"face": "(0 0 1)", "termination": "BaO, with NiO2 at 1.86 Å beneath it as cut"}, "method": {"name": "r²SCAN on a slab", "program": "dft", "known_error": "In our r²SCAN tests on four faces of Fe and Ni, work functions were 0.25 to 1.0 eV too low, and Fe's mean surface energy matched measurement; other magnets' are untested."}, "notes": ["The slab was started in the crystal's magnetic order, and no other was tried at the face.", "The surface stress is rough: in our test on one face of a metal, it went from 0.8 to 1.9 N/m with the mesh and the thickness.", "The moments are sizes, for each element's outermost atoms, however deep those lie. Each is within a sphere whose radius is about 0.4 of its atom's shortest bond, so a change in that bond at the face changes the value by that alone.", "The cut breaks 12.8 Ba–O (2.78 Å) bonds per nm², for the two new faces together.", "The slab's atoms weren't shaken in DFT, so any distortion that orders the orbitals at the face may have been missed. In our tests with a U on six faces whose ions have a choice of orbitals, shaking lowered two surface energies, by 12 and 23%.", "The slab is bare and stoichiometric. A learned potential (PET-OMat) chose its cut and starting positions, from which r²SCAN relaxed it. A reconstruction may have been missed, and no other thickness was tried.", "The remaining notes are on the crystal's structure and ground state.", "Without a U, r²SCAN can turn an insulating oxide or halide with moments into a metal.", "r²SCAN can give a metal moments that are too large, or that the real one lacks, and can choose the wrong order."], "caution": "Some of these results are doubtful; see the notes after them.", "values": {"surface_energy_J_per_m2": 0.34, "work_function_eV": 3.09, "tensile_surface_stress_averaged_over_directions_N_per_m": 1.1, "outer_atoms_move_out_from_slab_middle_A": {"Ba": -0.01, "O": -0.02}, "moment_within_spheres_of_topmost_atoms_μB": {"Ni": 0.68}, "their_moment_within_spheres_in_the_crystal_μB": {"Ni": 0.7}}, "structure": {"cell": {"a": 3.955, "c": 13.028}, "sites": [["Ba", "4e", 0, 0, 0.3587], ["Ni", "2a", 0, 0, 0], ["O", "4c", 0, 0.5, 0], ["O", "4e", 0, 0, 0.145]], "relaxed_in": "r²SCAN", "starting_structure": "a calculated one from the Alexandria database", "slab": {"atoms": 14, "thickness_A": 13.0, "surface_cell": {"a": 3.95, "b": 3.95, "gamma": 90.0}}}, "ground_state": {"method": "r²SCAN", "program": "dft", "energy_above_hull_meV_per_atom": 100, "magnetic_order": "ferromagnetic", "kind_of_order_is_decided_in_this_method": false}, "notes_on_the_results": {"notes": ["Those differ slightly, which adds to the error of any difference between the runs, and can by itself fail a check.", "The atoms of so soft a crystal can stay where the learned potential left them, with forces under the limit, so the outer atoms' moves are unsure.", "In r²SCAN+U (U = 2.4 eV on Ni) the crystal is a metal. Here it's relaxed and cut without the U, which our slabs keep only for closed shells, or for magnets with a clear gap. The slab's d or f electrons may still have settled in other orbitals than the crystal's, which isn't checked directly.", "The remaining notes are on the crystal's structure and ground state.", "Learned potentials relaxed some other structures of this formula and put them higher, and DFT didn't calculate them, so one may still be lower.", "The magnetic order is undecided, since the lowest states are too close to rank with confidence."]}, "run_times": {"this_property": ["The learned potential PET-OMat, first guess at the structure, which DFT may not use (7 atoms): 12 s on 4 vCPUs (AMD EPYC).", "The learned potential PET-OMat, screening and relaxations of candidate slabs, 3 runs (at most 96 atoms): from 46 s (1 face) to 2.2 min (13 faces) on 16 vCPUs, summing to 3.9 min.", "r²SCAN relaxation in a fixed cell (14 atoms, 100 k-points, spin-polarised, cell with vacuum, 4 steps): 79 s on 4 vCPUs (Intel Xeon Platinum 8259CL).", "r²SCAN relaxation in a fixed cell, 2 runs (42 atoms, 30 k-points, spin-polarised, cell with vacuum): 3.4 min (7 steps) and 8.2 min (18 steps) on 16 vCPUs (AMD EPYC).", "r²SCAN single point, 3 runs (spin-polarised): from 28 s (14 atoms, 196 k-points, cell with vacuum) to 4.4 min (7 atoms, 2,400 k-points) on 4 vCPUs, summing to 7.3 min.", "r²SCAN single point, 4 runs (spin-polarised): from 76 s (14 atoms, 1,008 k-points) to 3.9 min (42 atoms, 56 k-points, cell with vacuum) on 16 vCPUs (AMD EPYC), summing to 11 min.", "r²SCAN relaxation in a fixed cell (28 atoms, 49 k-points, spin-polarised, cell with vacuum, 12 steps): 23 min on 16 vCPUs (AMD EPYC).", "r²SCAN single point with band energies (28 atoms, 100 k-points, bands at 26 k-points, spin-polarised, cell with vacuum): 2.4 min on 16 vCPUs (AMD EPYC).", "Together these used 14 vCPU-hours.", "These runs were for 4 cuts of its faces together."]}}